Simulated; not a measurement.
{"formula": "MgHgSe2", "space_group": "P2_1/m", "property": "lattice thermal conductivity", "of": {"temperature_K": 300}, "method": {"name": "the phonons' Boltzmann equation with three-phonon, four-phonon and isotope scattering, and wave-like tunnelling between branches, on forces from r²SCAN+rVV10", "program": "The DFT code, phono3py 4.13 and FourPhonon 1.3, with our own scripts for the force constants", "known_error": "In our test of r²SCAN near 300 K on 7 crystals with such strongly damped phonons, it was typically a factor of 1.4 from the measured value, and mostly too low."}, "notes": ["The crystal is taken as perfectly ordered, and any mixing of its elements on one kind of site, as in a solid solution, would usually lower the conductivity, and greatly if their masses differ widely.", "The conductivity is a mean over directions, for the perfect lattice as it is at 0 K, whether or not that survives to this temperature.", "The force constants were fitted to the forces in 178 randomly displaced supercells, with Born charges found by perturbation theory with r²SCAN.", "The strongest bonds set the cubic forces' share, which says little of a loosely held atom.", "The carriers' medians are weighted by the heat that each mode carries, and that of the free path needn't be the product of the other two. These medians follow whichever modes still carry the heat, so more scattering can raise them.", "Branches are counted from the lowest at each wavevector.", "The phonons' mesh has 1,377 wavevectors, and a listed mode's share of the heat is that of all its equivalent wavevectors together. The modes nearest Γ also stand for the longer waves that the mesh misses, so their shares, and those of the lowest frequencies, depend on the mesh. The four-phonon rates are sampled at random, so the lifetime and share of a mode that is scattered mostly that way can be far off.", "Tunnelling between branches is in the conductivity, and is left out of the shares of the heat and of the medians.", "An element's sites are numbered in the order in which the structure lists them.", "Wavevectors q are in the reciprocal axes of the conventional cell.", "The values leave out spin–orbit coupling.", "The remaining notes are on the crystal's structure and ground state.", "Without spin–orbit coupling, a narrow gap in r²SCAN+rVV10 of a compound of Sb, Te, Hg or Tl can be too wide as well as too narrow."], "caution": "Some of these results are doubtful; see the notes after them.", "structure": {"cell": {"a": 4.024, "b": 6.781, "c": 7.113, "beta": 91.62}, "sites": [["Mg", "2a", 0, 0, 0], ["Hg", "2e", 0.3893, 0.25, 0.4735], ["Se", "2e", 0.5055, 0.25, 0.1281], ["Se", "2e", 0.9332, 0.25, 0.709]], "relaxed_in": "r²SCAN+rVV10", "starting_structure": "a calculated one from the Alexandria database"}, "values": {"conductivity_W_per_m_K": 1.6, "conductivity_by_axis_W_per_m_K": {"a": 1.8, "b": 1.3, "c": 1.7}, "principal_conductivities_W_per_m_K": [1.3, 1.3, 2.1], "isotopically_pure_conductivity_W_per_m_K": 1.6, "conductivity_in_100_nm_grains_W_per_m_K": 1.4, "conductivity_by_axis_within_one_100_nm_grain_W_per_m_K": {"a": 1.6, "b": 1.1, "c": 1.4}, "frequency_below_which_heat_is_carried_in_100_nm_grains_cm-1": {"50%": 45, "90%": 151}, "percent_of_heat_by_the_lowest_three_branches_in_100_nm_grains": 38, "lattice_thermal_diffusivity_mm2_per_s": 0.99, "isochoric_heat_capacity_MJ_per_m3_K": 1.63, "heat_carriers": {"median_free_path_nm": 9.3, "median_speed_km_per_s": 1.5, "median_lifetime_ps": 7.3, "percent_of_heat_capacity_that_carries_half_the_heat": 3.5}, "frequency_below_which_heat_is_carried_cm-1": {"50%": 39, "90%": 123}, "percent_of_heat_by_frequency_cm-1": {"0 to 25": 28, "25 to 50": 34, "50 to 75": 18, "75 to 100": 7, "100 to 125": 3, "125 to 150": 1, "150 to 175": 1, "175 to 200": 2, "200 to 225": 2, "over 225": 3}, "percent_of_heat_by_branch": {"1": 14, "2": 17, "3": 11, "4": 14, "5": 9, "6": 7, "7 to 24": 27}, "modes_that_carry_the_most_heat": [{"branch": 4, "at": "q = (0, 1/9, 1/9)", "equivalent_wavevectors": 4, "frequency_cm-1": 25, "speed_km_per_s": 3.6, "lifetime_ps": 24, "percent_of_heat": 2.1}, {"branch": 2, "at": "q = (0, 1/9, 1/9)", "equivalent_wavevectors": 4, "frequency_cm-1": 16, "speed_km_per_s": 2.2, "lifetime_ps": 64, "percent_of_heat": 2.1}, {"branch": 2, "at": "q = (1/17, 1/9, 0)", "equivalent_wavevectors": 4, "frequency_cm-1": 14, "speed_km_per_s": 1.8, "lifetime_ps": 82, "percent_of_heat": 1.8}, {"branch": 1, "at": "q = (1/17, 1/9, 0)", "equivalent_wavevectors": 4, "frequency_cm-1": 11, "speed_km_per_s": 2.0, "lifetime_ps": 51, "percent_of_heat": 1.4}, {"branch": 4, "at": "q = (0, 0, 1/9)", "equivalent_wavevectors": 2, "frequency_cm-1": 24, "speed_km_per_s": 3.6, "lifetime_ps": 22, "percent_of_heat": 1.1}, {"branch": 2, "at": "q = (1/17, 0, 0)", "equivalent_wavevectors": 2, "frequency_cm-1": 10, "speed_km_per_s": 2.2, "lifetime_ps": 56, "percent_of_heat": 1.0}, {"branch": 2, "at": "q = (0, 1/9, 2/9)", "equivalent_wavevectors": 4, "frequency_cm-1": 18, "speed_km_per_s": 2.3, "lifetime_ps": 29, "percent_of_heat": 0.8}, {"branch": 3, "at": "q = (1/17, 0, 0)", "equivalent_wavevectors": 2, "frequency_cm-1": 17, "speed_km_per_s": 3.0, "lifetime_ps": 24, "percent_of_heat": 0.8}], "heat_capacity_weighted_anharmonic_linewidth_percent_of_frequency": 4.6, "cubic_forces_at_classical_thermal_displacements_percent_of_harmonic": 24, "four_phonon_percent_of_heat_carrying_phonons_scattering": 21, "tunnelling_percent_of_conductivity": 9}, "ground_state": {"method": "r²SCAN+rVV10", "program": "dft", "energy_above_hull_meV_per_atom": 52, "magnetic_order": "none"}, "notes_on_the_results": {"notes": ["The direction of the lowest principal value lies 38° from the normal to a and b.", "The conductivity would be 31% higher without four-phonon scattering, and 2% lower in the relaxation-time approximation.", "Our own correction for the longest sound waves, which phono3py's mesh samples poorly, gives 6% of the conductivity.", "The grains' walls are taken to scatter every phonon. The conductivity in grains includes 0.14 W/(m K) of tunnelling, which was calculated again with the walls' scattering added to the modes' widths. The values by axis within one grain include tunnelling.", "Tunnelling isn't calculated again for the mean values without four-phonon scattering and with one isotope of each element, but is held at 0.14 W/(m K).", "By the fitted force constants, the lowest optical mode at Γ is 20 cm⁻¹, moving the atoms mostly along a, with 86% of its kinetic energy on Hg and 14% on Se (14% on Se2); and the lowest mode of the waves that double the cell, at q = (0, 0, 1/2), is 15 cm⁻¹, moving the atoms mostly along b, with 85% of its kinetic energy on Se (43% on Se2 and 42% on Se1) and 14% on Mg. Under 40 cm⁻¹ the fit can be off by tens of cm⁻¹, and can hide a weak instability. A mode can be low because its atoms are heavy, so these shares needn't show which atom is held most loosely.", "At 300 K its phonons are strongly damped. Heat then also shifts their frequencies, which is left out, and can change the value by a third or more.", "A separate calculation of its harmonic spectrum, by frozen waves, found no imaginary mode at its own wavevectors.", "The remaining notes are on the crystal's structure and ground state.", "Another structure of this formula, one from Alexandria in space group Pmn2_1, lies 18 meV per atom below the crystal."]}, "run_times": {"this_property": ["Drawing of randomly displaced supercells: 1 s on 4 vCPUs (AMD EPYC).", "r²SCAN+rVV10 single point, 138 runs: from 5 s (40 atoms, 2×2×2 k-mesh) to 52 s (40 atoms, 3×3×3 k-mesh) on 16 vCPUs, summing to 40 min.", "r²SCAN+rVV10 single point, 44 runs: from 19 s (24 atoms, 2×2×2 k-mesh) to 42 s (24 atoms, 12 k-points) on 4 vCPUs (Intel Xeon), summing to 23 min.", "r²SCAN DFPT permittivity and Born charges with their ground state (8 atoms, 128 k-points, further k-points of its own for the field's response): 96 s on 16 vCPUs (Intel Xeon).", "phono3py and FourPhonon, phonon Boltzmann transport with three-phonon scattering and randomly sampled four-phonon processes, after a fit of force constants to given forces (8 atoms, 1,377 three-phonon q-points): 6.3 min on 16 vCPUs (AMD EPYC).", "Together these used 14 vCPU-hours."]}}